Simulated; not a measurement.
{"formula": "Sc4COS2", "space_group": "P2/m", "property": "electric field gradients and quadrupole couplings", "method": {"name": "r²SCAN", "program": "dft", "known_error": "In our tests on 74 crystals, 83 quadrupole couplings of various elements lay typically 10% from the measured ones, and within 25% four times in five, though small ones can be far off."}, "notes": ["The gradients are for atoms at rest. Vzz is the tensor's principal value of largest size. A coupling is the size of eQVzz/h, for the isotope's tabulated quadrupole moment Q (Stone, IAEA, INDC(NDS)-0833, 2021). A site's number counts its element's sites in the structure's order."], "caution": "Some of these results are doubtful; see the notes after them.", "values": {"sites": {"Sc1": {"Vzz_1e21_V_per_m2": -3.93, "asymmetry": 0.16, "Vzz_axis": "towards a neighbouring C", "isotope": "45Sc", "quadrupole_coupling_size_MHz": 20.9, "highest_NQR_line_MHz": 4.47}, "Sc2": {"Vzz_1e21_V_per_m2": 3.55, "asymmetry": 0.17, "Vzz_axis": "along its bonds to O and S", "isotope": "45Sc", "quadrupole_coupling_size_MHz": 18.9, "highest_NQR_line_MHz": 4.04}, "C": {"Vzz_1e21_V_per_m2": 0.14, "asymmetry": 0.66}, "O": {"Vzz_1e21_V_per_m2": 1.01, "asymmetry": 0.61, "isotope": "17O", "quadrupole_coupling_size_MHz": 0.625, "highest_NQR_line_MHz": 0.176}, "S1": {"Vzz_1e21_V_per_m2": 2.33, "asymmetry": 0.3, "isotope": "33S", "quadrupole_coupling_size_MHz": 3.91, "highest_NQR_line_MHz": 1.98}, "S2": {"Vzz_1e21_V_per_m2": 2.79, "asymmetry": 0.02, "isotope": "33S", "quadrupole_coupling_size_MHz": 4.69, "highest_NQR_line_MHz": 2.34}}}, "structure": {"cell": {"a": 5.906, "b": 3.421, "c": 6.134, "beta": 108.67}, "sites": [["Sc", "2m", 0.2542, 0, 0.7906], ["Sc", "2n", 0.2297, 0.5, 0.2084], ["C", "1a", 0, 0, 0], ["O", "1e", 0.5, 0.5, 0], ["S", "1f", 0, 0.5, 0.5], ["S", "1g", 0.5, 0, 0.5]], "relaxed_in": "r²SCAN", "starting_structure": "a calculated one from the Alexandria database"}, "ground_state": {"method": "r²SCAN", "program": "dft", "energy_above_hull_meV_per_atom": 67, "magnetic_order": "none"}, "notes_on_the_results": {"notes": ["At C, O, S1 and S2, a coarser mesh of k-points may change the gradient by up to a quarter, or by 0.04 × 10²¹ V/m² where it is small."]}, "run_times": {"this_property": ["r²SCAN single point with electric field gradients, 2 runs (8 atoms): 13 s (1,620 k-points) and 28 s (3,432 k-points) on 16 vCPUs (AMD EPYC)."]}}